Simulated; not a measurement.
{"what": "the O 1s XPS line, atom by atom", "series": ["the O 1s line in this stack, by the atom's bonds and depth, with typical atoms of the commonest and the most unlike bondings", "the O 1s line of a film, from that of the amorphous Y₂O₃ beside it, by the film", "the O 1s line of O in each bonding at an interface, from that of the amorphous Y₂O₃ there, by the stack"], "stack": "amorphous Y₂O₃ on amorphous SiO₂", "model": "The clean cell has 205 atoms and is 11.0 × 11.0 Å in the plane. It repeats 12 Å of amorphous Y₂O₃ and 13 Å of amorphous SiO₂, with no vacuum. The periodic stack has 12 Å of amorphous Y₂O₃ and 13 Å of amorphous SiO₂, with two abrupt interfaces and no hydrogen. Both glasses were melted and quenched together, with walls to keep their cations from mixing, on the learned potential NEP89, and then annealed on the learned potential PET-MAD, while a restraint kept the layers from polarising along the normal. This one was chosen from 8 that r²SCAN relaxed, by their energies, gaps, built-in fields and odd coordinations. r²SCAN aged it by keeping whichever of 770 local disturbances lowered it, and relaxed its atoms and its period at a fixed area. The disorder of so small a cell leaves a built-in field of about 0.5 V/nm in the amorphous Y₂O₃, in r²SCAN. It is one model of many possible local structures.", "method": "XPS binding energies by ΔSCF in VASP 6.6.1, with plane waves to 420 eV and PAW potentials, in the screened hybrid HSE06, the meta-GGA r²SCAN and the GGA PBEsol, each self-consistent. A binding energy is the total energy with one core electron taken from one atom, less the ground state's, with the atoms held. The valence electrons relax about the hole. The hole is spherical and has no spin, and the other core electrons are frozen, so there are no multiplets, spin–orbit splittings, satellites or widths. The structures were relaxed beforehand in our DFT code's HSE06. The runs have the one k-point (¼, ¼, ¼). The electron leaves the cell, and the hole's periodic images are removed by this study's own solution of Komsa and Pasquarello's model, with the layers' calculated optical permittivities. That leaves a lone hole at its nearest interface, with the thick layer on each side going on for ever, and with any layer of under 8.5 Å between them as it is. No layer has free carriers. The PAW files are O, Si_GW and Y_sv. VASP's warning from BRMIX comes once, as a charged cell's run starts from neutral atoms' densities, and is harmless there. Where mixing didn't settle, a run went on by direct minimisation, and any error from FEXCP is that first try's.", "known_errors": "Against measurements, this study's HSE06 values (r²SCAN's at metals) were off on average by 0.32 eV (28.4%) in 55 shifts of atoms at interfaces or defects (with the right sign in 50 of the 51 of 0.3 eV or more), 0.33 eV (12.1%) in 16 shifts between layers (with the right sign in 16 of the 16 of 0.3 eV or more) and 0.42 eV (42% of a typical shift of 1 eV) in 38 lines counted from another element's or from a metal's Fermi level. Our marks are 25% with nine right signs in ten for each of the first two groups, and 0.5 eV for the third. By those, the first misses. Without GeO₂'s values, whose miss led us to change Ge's PAW file, the first group was 0.29 eV (26.6%) off, and the first misses. 49 more measured values have no calculated one. A measured peak's assignment to a bonding is itself often inferred, and some were measured on another shell, as Ga's and Ge's 3d. Of the shifts in the first two groups, O's 12 were 0.50 eV (32.1%) off. As a test of the frozen core, HSE06's shifts between gas molecules were set against all-electron ΔSCF in PySCF: O 1s was, on average over 15 shifts, 0.02 eV (1%) off. In r²SCAN, a cell of twice the area moved six shifts in three clean stacks by up to 0.04 eV (4% of a shift of 1 eV), and a 4 × 4 mesh of k-points by up to 0.01. A shift between two layers includes this model's interface dipole. Its error can only be judged from the band offsets, which have the functional's own error too.", "conventions": "A shift is positive where the binding energy is higher, and counts from a layer's mean line in the clean stack: O 1s from that of the amorphous Y₂O₃. A mean line is that of the layer's regular inner atoms, with their mean initial state and the mean screening of up to three of them. A shift's initial-state part is that of the core's Kohn–Sham level in the ground state, and its final-state part is the rest, which comes from how the hole is screened. Each binding energy is calculated as a difference from the same line in a gas, and put on an absolute scale by the measured O 1s at 539.9 eV in H₂O (as given in Huang, J. Chem. Theory Comput., 20, 7990, 2024). A shift uses no measured value. The valence edge of amorphous Y₂O₃ is its bulk's, at the layer's middle in the clean stack, in each functional's own bands, and a crystal's includes spin–orbit coupling. Its distance from this cell's last filled level is our DFT code's, with r²SCAN's for PBEsol. A measurement from the Fermi level is higher by that level's height over the edge. An IAO charge is an atom's charge in our DFT code's intrinsic atomic orbitals, in HSE06, without the hole. Atoms keep their numbers in the clean stack. A depth counts from the plane that divides two layers, which an interface's own atoms can lie on either side of. Interface 1 is amorphous Y₂O₃ under amorphous SiO₂. Interface 2 is amorphous Y₂O₃ over amorphous SiO₂.", "mean_lines": [{"line": "O 1s", "layer": "amorphous Y₂O₃", "inner_atoms": 28, "of_which_a_hole_counts_in_the_mean": 3, "shift_eV": "the zero", "O 1s binding energy from the valence edge of amorphous Y₂O₃, eV": {"HSE06": 526.89, "r²SCAN": 527.63, "PBEsol": 528.05}, "standard_deviation_of_their_initial_state_shifts_in_PBEsol_eV": 0.17, "slope_of_the_layer's_initial_state_shifts_along_z_in_PBEsol_eV_per_nm": 0.64, "part of the line that is screening by the other layers, in the continuum model, eV": 0.05}, {"line": "O 1s", "layer": "amorphous SiO₂", "inner_atoms": 36, "of_which_a_hole_counts_in_the_mean": 3, "shift_eV": {"HSE06": 3.43, "r²SCAN": 3.41, "PBEsol": 3.19}, "O 1s binding energy from the valence edge of amorphous Y₂O₃, eV": {"HSE06": 530.32, "r²SCAN": 531.04, "PBEsol": 531.25}, "standard_deviation_of_their_initial_state_shifts_in_PBEsol_eV": 0.18, "slope_of_the_layer's_initial_state_shifts_along_z_in_PBEsol_eV_per_nm": 0.02, "part of the line that is screening by the other layers, in the continuum model, eV": -0.08}], "atoms_with_a_hole": [{"atom": "O176", "place": "5.2 Å into the amorphous Y₂O₃ from interface 1", "bonds_angstrom": {"Y10": 2.148, "Y9": 2.175, "Y32": 2.182}, "bond_angles_degrees": [107, 110, 137], "iao_charge": -0.79, "O 1s shift, eV": {"HSE06": -0.2, "r²SCAN": -0.17, "PBEsol": -0.2}, "parts_of_PBEsol's_shift_eV": {"initial_state": -0.23, "final_state": 0.03}}, {"atom": "O168", "place": "5.0 Å into the amorphous Y₂O₃ from interface 1", "bonds_angstrom": {"Y10": 2.174, "Y27": 2.284, "Y7": 2.295, "Y32": 2.712, "Y22": 2.79}, "iao_charge": -0.8, "O 1s shift, eV": {"HSE06": 0.28, "r²SCAN": 0.29, "PBEsol": 0.28}, "parts_of_PBEsol's_shift_eV": {"initial_state": 0.31, "final_state": -0.03}}, {"atom": "O178", "place": "1.3 Å into the amorphous Y₂O₃ from interface 1", "bonds_angstrom": {"Y22": 2.213, "Y38": 2.23, "Y5": 2.249, "Y18": 2.252}, "iao_charge": -0.76, "O 1s shift, eV": {"PBEsol": 0.4}, "parts_of_PBEsol's_shift_eV": {"initial_state": 0.14, "final_state": 0.26}}, {"atom": "O56", "place": "1.0 Å into the amorphous Y₂O₃ from interface 1", "bonds_angstrom": {"Si112": 1.645, "Y16": 2.246, "Y34": 2.278}, "bond_angles_degrees": [112, 123, 123], "iao_charge": -0.89, "parts_of_PBEsol's_shift_eV": {"initial_state": 0.7, "final_state": 0.78}}, {"atom": "O99", "place": "at interface 1", "bonds_angstrom": {"Si120": 1.609, "Y5": 2.334, "Y19": 2.356, "Y18": 2.788}, "iao_charge": -0.89, "O 1s shift, eV": {"HSE06": 2.29, "r²SCAN": 2.25, "PBEsol": 2.08}, "parts_of_PBEsol's_shift_eV": {"initial_state": 1.17, "final_state": 0.91}}, {"atom": "O196", "place": "0.5 Å into the amorphous SiO₂ from interface 1", "bonds_angstrom": {"Si112": 1.589, "Y37": 2.165}, "bond_angles_degrees": [139], "iao_charge": -0.91, "parts_of_PBEsol's_shift_eV": {"initial_state": 0.06, "final_state": 0.87}}, {"atom": "O170", "place": "1.3 Å into the amorphous SiO₂ from interface 1", "bonds_angstrom": {"Si130": 1.637, "Si103": 1.641, "Y16": 2.518}, "bond_angles_degrees": [92, 100, 158], "iao_charge": -0.89, "O 1s shift, eV": {"HSE06": 3.72, "r²SCAN": 3.69, "PBEsol": 3.43}, "parts_of_PBEsol's_shift_eV": {"initial_state": 2.0, "final_state": 1.43}}, {"atom": "O93", "place": "1.3 Å into the amorphous SiO₂ from interface 1", "bonds_angstrom": {"Si120": 1.63, "Si101": 1.637}, "bond_angles_degrees": [120], "iao_charge": -0.91, "O 1s shift, eV": {"HSE06": 3.27, "r²SCAN": 3.24, "PBEsol": 2.98}, "parts_of_PBEsol's_shift_eV": {"initial_state": 1.54, "final_state": 1.44}}, {"atom": "O185", "place": "5.7 Å into the amorphous SiO₂ from interface 1", "bonds_angstrom": {"Si133": 1.625, "Si129": 1.638}, "bond_angles_degrees": [130], "iao_charge": -0.91, "O 1s shift, eV": {"HSE06": 3.4, "r²SCAN": 3.37, "PBEsol": 3.15}, "parts_of_PBEsol's_shift_eV": {"initial_state": 1.43, "final_state": 1.72}}, {"atom": "O58", "place": "6.1 Å into the amorphous SiO₂ from interface 2", "bonds_angstrom": {"Si115": 1.604, "Si110": 1.604}, "bond_angles_degrees": [138], "iao_charge": -0.91, "O 1s shift, eV": {"HSE06": 3.68, "r²SCAN": 3.66, "PBEsol": 3.44}, "parts_of_PBEsol's_shift_eV": {"initial_state": 1.5, "final_state": 1.94}}, {"atom": "O139", "place": "5.8 Å into the amorphous SiO₂ from interface 2", "bonds_angstrom": {"Si124": 1.612, "Si113": 1.629}, "bond_angles_degrees": [121], "O 1s shift, eV": {"HSE06": 3.31, "r²SCAN": 3.28, "PBEsol": 3.07}, "parts_of_PBEsol's_shift_eV": {"initial_state": 1.23, "final_state": 1.84}}, {"atom": "O75", "place": "1.2 Å into the amorphous SiO₂ from interface 2", "bonds_angstrom": {"Si118": 1.631, "Si126": 1.714, "Y30": 2.412}, "bond_angles_degrees": [91, 97, 150], "iao_charge": -0.88, "O 1s shift, eV": {"HSE06": 3.03, "r²SCAN": 3.01, "PBEsol": 2.82}, "parts_of_PBEsol's_shift_eV": {"initial_state": 1.49, "final_state": 1.33}}, {"atom": "O153", "place": "1.0 Å into the amorphous Y₂O₃ from interface 2", "bonds_angstrom": {"Si126": 1.647, "Y6": 2.216, "Y1": 2.416, "Y23": 2.615}, "iao_charge": -0.87, "O 1s shift, eV": {"HSE06": 1.5, "PBEsol": 1.37}, "parts_of_PBEsol's_shift_eV": {"initial_state": 0.59, "final_state": 0.78}}, {"atom": "O86", "place": "1.0 Å into the amorphous Y₂O₃ from interface 2", "bonds_angstrom": {"Si102": 1.62, "Y13": 2.237, "Y26": 2.64}, "bond_angles_degrees": [87, 102, 168], "iao_charge": -0.9, "parts_of_PBEsol's_shift_eV": {"initial_state": 0.25, "final_state": 0.67}}, {"atom": "O175", "place": "5.4 Å into the amorphous Y₂O₃ from interface 2", "bonds_angstrom": {"Y9": 2.258, "Y8": 2.325, "Y35": 2.359, "Y21": 2.384}, "iao_charge": -0.84, "O 1s shift, eV": {"HSE06": 0.07, "r²SCAN": 0.07, "PBEsol": 0.06}, "parts_of_PBEsol's_shift_eV": {"initial_state": 0.06, "final_state": 0.0}}], "agreement_of_the_functionals_on_those_shifts": {"margin": 0.1, "all methods": {"on_each_atom's_sign": {"agree": 14, "disagree": 0, "too_close_to_tell": 1}, "on_each_pair's_order": {"agree": 100, "disagree": 0, "too_close_to_tell": 5}}, "r²SCAN against HSE06": {"on_each_atom's_sign": {"agree": 14, "disagree": 0, "too_close_to_tell": 1}, "on_each_pair's_order": {"agree": 100, "disagree": 0, "too_close_to_tell": 5}, "mean_difference": -0.0153, "mean_absolute_difference_as_percent_of_the_mean_size": 1.1, "mean_absolute_difference_in_changes_between_atoms_as_percent_of_their_mean_size": 1.3}, "PBEsol against HSE06": {"on_each_atom's_sign": {"agree": 14, "disagree": 0, "too_close_to_tell": 1}, "on_each_pair's_order": {"agree": 101, "disagree": 0, "too_close_to_tell": 4}, "mean_difference": -0.154, "mean_absolute_difference_as_percent_of_the_mean_size": 8.0, "mean_absolute_difference_in_changes_between_atoms_as_percent_of_their_mean_size": 7.4}}, "PBEsol's initial-state shifts of all the O atoms, with no hole": [{"layer": "amorphous Y₂O₃", "bonded_to": "three Y", "atoms": 7, "mean_eV": -0.18, "range_eV": [-0.5, 0.02]}, {"layer": "amorphous Y₂O₃", "bonded_to": "four Y", "atoms": 37, "mean_eV": 0.07, "range_eV": [-0.26, 0.45]}, {"layer": "amorphous Y₂O₃", "bonded_to": "five Y", "atoms": 3, "mean_eV": 0.17, "range_eV": [0.03, 0.31]}, {"layer": "amorphous SiO₂", "bonded_to": "two Si", "atoms": 50, "mean_eV": 1.38, "range_eV": [1.02, 2.24]}, {"layer": "amorphous SiO₂", "bonded_to": "two Si and one Y", "atoms": 7, "mean_eV": 1.79, "range_eV": [1.49, 2.01]}, {"layer": "amorphous SiO₂", "bonded_to": "one Si and one Y", "atoms": 4, "mean_eV": -0.14, "range_eV": [-0.28, 0.06]}, {"layer": "amorphous SiO₂", "bonded_to": "two Y and one Si", "atoms": 17, "mean_eV": 0.49, "range_eV": [-0.08]}, {"layer": "amorphous SiO₂", "bonded_to": "three Y and one Si", "atoms": 5, "mean_eV": 0.94, "range_eV": [0.59, 1.18]}], "median minutes for one hole on 32 CPUs, with each functional starting from the last one's orbitals": {"PBEsol": 3.3, "r²SCAN": 4.3, "HSE06": 22.2}, "run_times": ["single points of the ground state in VASP, in PBEsol, then r²SCAN, then HSE06 (205 atoms): 2,693 s on 32 vCPUs (AMD EPYC).", "single points with a core hole in VASP, in PBEsol, then r²SCAN, then HSE06, 15 runs (205 atoms): 1,166 to 2,478 s each on 32 vCPUs (AMD EPYC, Intel Xeon)."]}